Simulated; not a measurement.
{"formula": "MnCrBr6", "space_group": "C2/m", "property": "band gap", "method": {"name": "HSE06, without phonons or spin–orbit coupling", "program": "The DFT code, with its own PAW data", "known_error": "In our tests on 44 magnetic insulators of 3d metals, HSE06 missed the measured gap, mostly an edge of absorption, by 0.7 eV on average, and was usually too wide."}, "notes": ["HSE06 can hold up moments and open a false gap in a compound that is really a metal, as many with one d electron or a mixed valence are.", "The remaining notes are on the crystal's structure and ground state.", "r²SCAN+U+rVV10 can choose the wrong magnetic order, or give one to a crystal that really has none."], "caution": "The crystal's structure or ground state is in some doubt; see the notes after the results.", "values": {"band_gap_eV": 0.13, "gap_type": null, "least_direct_gap_eV": null, "sizes_of_the_largest_moments_within_atomic_spheres_μB": {"Mn": 4.17, "Cr": 3.02}}, "structure": {"cell": {"a": 6.427, "b": 11.153, "c": 6.279, "beta": 95.01}, "sites": [["Mn", "2a", 0, 0, 0], ["Cr", "2c", 0, 0, 0.5], ["Br", "4i", 0.3133, 0, 0.2867], ["Br", "8j", 0.1553, 0.1554, 0.756]], "relaxed_in": "r²SCAN+U+rVV10 (U = 1.7 eV on Mn and 1 eV on Cr)", "starting_structure": "a calculated one from the Alexandria database"}, "ground_state": {"method": "r²SCAN+U+rVV10", "program": "dft", "energy_above_hull_meV_per_atom": 85, "band_gap_eV": 0.0, "magnetic_order": "ferromagnetic", "kind_of_order_is_decided_in_this_method": false}, "notes_on_the_results": {"notes": ["By itself the majority spin has a gap of 0.13 eV, and the minority spin one of 3.23.", "The band edges were sought over the whole zone, but the least direct gap wasn't.", "HSE06's state is the lowest that the DFT code found in a search among other orbitals, spin states and valences, in the ground state's cell and magnetic order.", "It lies 4.2 meV per atom below the state that HSE06 reaches without a search, which has no gap.", "Its orbitals appear to be complex ones, which carry currents even without spin–orbit coupling, since the DFT code gave up the symmetry between k and −k for them.", "Exact exchange can favour those in a structure that is held symmetric, whereas a distortion might favour real orbitals, with another gap.", "The search can miss a lower state, and doesn't try orders of the charges or orbitals that need a larger cell.", "The gap is from a k-mesh of 80 points, and changes by under 1% on one of 252.", "The remaining notes are on the crystal's structure and ground state.", "The magnetic order is undecided, since the lowest states are too close to rank with confidence.", "The crystal comes out as a metal with its U, which suits insulators: a U favours moments, and an order of charges or orbitals that would open a gap can be missed."]}, "run_times": {"this_property": ["HSE06 single point (8 atoms, 80 k-points, spin-polarised): 17 s on 16 vCPUs (Intel Xeon).", "HSE06 search for a lower state of the electrons (8 atoms, 80 k-points, spin-polarised): 5.6 min on 16 vCPUs (Intel Xeon).", "HSE06 single point with a search for the band edges (8 atoms, 80 k-points, spin-polarised): 69 s on 16 vCPUs (Intel Xeon).", "HSE06 single point with a search for the band edges, on a denser k-mesh (8 atoms, 252 k-points, spin-polarised): 2.5 min on 16 vCPUs (Intel Xeon).", "Together these used 2.6 vCPU-hours."]}}